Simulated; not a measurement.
{"formula": "PrRhC2", "space_group": "Amm2", "property": "Seebeck coefficient against doping and temperature", "of": {"carriers": "electrons"}, "method": {"name": "Boltzmann equation at a constant relaxation time, on HSE06's bands without spin–orbit coupling, as our own script fitted them to its levels and r²SCAN's", "program": "Our DFT code and BoltzTraP2 26.3.1", "known_error": "In our tests on five undoped semimetals at 300 K, it had the wrong sign in two, and missed the measured coefficients by 8 to 79 μV/K, while it gave another, Fe₂VAl, a false gap of about 1 eV. In later tests with our DFT code on ScAs and WSi₂, whose bands overlap by over 1 eV, it had the right signs, and missed their small coefficients by up to 7 μV/K. Our only test on a doped crystal whose bands overlap by over 0.1 eV in r²SCAN was Cu₃SbSe₄, which is really a semiconductor, and there it missed measured coefficients by up to 370 μV/K. Those tests were with spin–orbit coupling."}, "notes": ["Each mass is that of one parabolic band with as many electrons and the same conductivity or Seebeck coefficient. Those are of the electrons alone, and count the undoped crystal's own among them.", "The values without an axis are for grains of all orientations side by side.", "While one sign of carrier conducts, the coefficient depends on how the relaxation time changes with energy, and not on its length. The second set of values has scattering in proportion to the density of states, which in doped crystals missed measurements by more, nearly always falling short, and sometimes had the wrong sign. Among undoped semimetals it had the measured sign in CoSi, NbP, NbAs, TaAs and ScAs, but on r²SCAN's bands not in Fe₂VAl.", "Doping only moves the Fermi level in the static crystal's bands, which is crude at 10²¹ per cm³. Phonon drag and polarons are left out, and whether the crystal can be so doped or so heated isn't calculated.", "The remaining notes are on the crystal's structure and ground state.", "The crystal lies 11 meV per atom above another structure of this formula, one built by analogy with a form of PrCoC₂, in space group Cc.", "A real form can lie above another if it is made at high pressure or temperature. DFT can also misrank two forms, as r²SCAN puts rutile above anatase, and hcp Co above bcc.", "Pr is calculated as trivalent, with its 4f electrons held in the core, so their moment and levels are left out. Its PAW file is pslibrary's, regenerated with an added f projector that was set by agreement with VASP."], "caution": "Some of these results are doubtful; see the notes after them.", "structure": {"cell": {"a": 3.773, "b": 4.704, "c": 6.621}, "sites": [["Pr", "2a", 0, 0, 0], ["Rh", "2b", 0.5, 0, 0.3767], ["C", "4e", 0.5, 0.1427, 0.6853]], "relaxed_in": "r²SCAN", "starting_structure": "a calculated one from the Materials Project"}, "values": {"seebeck_coefficient_microvolt_per_K": null}, "ground_state": {"method": "r²SCAN", "program": "our DFT code", "energy_above_hull_meV_per_atom": 11, "magnetic_order_without_4f_moments": "none"}, "notes_on_the_results": {"notes": ["The interpolation puts a band edge 45 meV beyond every calculated level, which is more than our check allows. So the figures are only a guide, and aren't counted as this crystal's values.", "The bands are r²SCAN's, corrected by a fit to HSE06's own levels at 124 k-points. Near the edges the fit misses a point that is left out of it by about 20 meV, on average.", "The bands have an overlap of 0.59 eV, against an overlap of 0.69 eV in r²SCAN. A narrow gap or an overlap can change much with the method, and these results with it. The 4f electrons of Pr are held in the core. That leaves out their moments, which would scatter the carriers, and their levels, which may lie in the gap and trap them.", "Within 0.3 eV of their bottom, the conduction bands have minima at a point near k = (0.5, 0.36, 0.22) (4 valleys). Here k is in the reciprocal axes of the conventional cell. Near the valence band's top the fit misses one of HSE06's own levels by 26 meV. Near the conduction band's bottom the fit misses one of HSE06's own levels by 39 meV, so a valley there may be only the fit's, and the electrons' masses and coefficients may be well off. Valleys with a barrier of under 15 meV between them count as one.", "These bands leave out spin–orbit coupling, which our DFT code can't give with the PAW files that we made to hold 4f in the core. It would change the coefficient wherever it splits or moves a band's edge. In VASP's r²SCAN, the bands have an overlap of 0.70 eV with it, and an overlap of 0.71 eV without.", "BoltzTraP2 interpolated the bands from 634 k-points that symmetry leaves distinct, and misses further points in and around the overlap by about 6 meV.", "If the real crystal has a gap, even HSE06 may leave it too narrow or closed, since the structure was relaxed without one, which can move the bonds that set it.", "The undoped crystal's own electrons and holes change the coefficient by 10 μV/K or more up to 10²¹ per cm³ at 300 K, up to 10²¹ at 600 K and up to 10²¹ at 900 K, and the second set's often at heavier doping and lower temperature too. Those values hang on the overlap, and on giving electrons and holes the same relaxation time.", "The undoped values hang on the overlap, and the coefficient above all on the assumption that electrons and holes have the same relaxation time. At 300 and 600 K the two sets disagree even in its sign, so the bands alone don't settle it.", "The highest power factor is sought among the dopings of 10¹⁷ to 10²¹ per cm³ that give the coefficient the carriers' own sign, and leave the Fermi level within 0.5 eV of the overlap. At 300, 600 and 900 K it is still rising at one of those limits. At 300, 600 and 900 K its coefficient is under 100 μV/K in size, so the carriers' own conduction of heat would leave a poor thermoelectric."]}, "run_times": {"this_property": ["Our DFT code, r²SCAN single point with band energies, 6 runs (4 atoms, 900 k-points): from 9 s (bands at 34 k-points) to 15 s (bands at 123 k-points) on 4 vCPUs (AMD EPYC), summing to 74 s.", "Gaussian-process model of a hybrid's correction to the bands, 5 runs: 1 to 2 s each on 4 vCPUs (AMD EPYC), summing to 7 s.", "Our DFT code, HSE06 single point with band energies, 4 runs (4 atoms, 150 k-points, light settings): from 83 s to 98 s (both of those: bands at 20 k-points) on 16 vCPUs (AMD EPYC), summing to 6.3 min.", "BoltzTraP2, band interpolation and Boltzmann transport (4 atoms, 4 bands, 634 irreducible k-points): 9 s on 4 vCPUs (AMD EPYC).", "BoltzTraP2, band interpolation and search for valleys (4 atoms, 4 bands, 634 irreducible k-points): 7 s on 4 vCPUs (AMD EPYC).", "Together these used 1.8 vCPU-hours."]}}